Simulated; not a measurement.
{"formula": "CH4CsN3", "space_group": "Pnma", "property": "phonon spectrum", "method": {"name": "harmonic phonons by finite displacements in r²SCAN+rVV10", "program": "The DFT code for the forces and phonopy 4.13 for the interpolation, with our own scripts for the force constants and sums", "known_error": "In our tests of r²SCAN on insulators without moments, the highest optical frequency at Γ, without any longitudinal shift, was typically 1.3% from the measured one (91 crystals) and the entropy at 298 K 1.2% (62), with nine in ten within about 6 and 4%, but one soft polar mode was 30% too low."}, "notes": ["The force constants are from frozen waves at 8 distinct wavevectors, on a superlattice that is at least 14 Å across.", "The LO–TO splitting is from Born charges and ε∞ found by perturbation theory with r²SCAN.", "The sums over the modes are given whether or not the crystal survives to each temperature, and leave out anharmonicity and thermal expansion.", "An instability between the calculated wavevectors could be missed, as could a weak one to a uniform strain.", "The Debye temperature is that of a Debye spectrum with the same mean frequency, and can lie far from the usual one, which rests on the sound waves.", "The dispersion's lines are in the reciprocal axes of the conventional cell, and run from Γ up to the wave that doubles the primitive cell. A point with * is interpolated, which is least sure for the lowest branches, and can make a real mode imaginary. At ζ = 0 the longitudinal modes have their shift for that direction. Only the lowest and the highest modes are listed, and … stands for the rest.", "Wavevectors q are in the reciprocal axes of the conventional cell.", "The remaining notes are on the crystal's structure and ground state.", "The gap in r²SCAN+rVV10 is typically 20 to 30% too narrow, by our tests."], "structure": {"cell": {"a": 7.042, "b": 7.17, "c": 7.748}, "sites": [["Cs", "4c", 0.0167, 0.25, 0.0787], ["C", "4c", 0.1225, 0.25, 0.6307], ["N", "4c", -0.0128, 0.25, 0.5026], ["N", "8d", 0.1805, 0.0813, 0.6834], ["H", "8d", 0.0598, 0.6277, 0.5501], ["H", "8d", 0.2162, 0.5997, 0.2742]], "relaxed_in": "r²SCAN+rVV10", "starting_structure": "a calculated one from the Materials Project"}, "values": {"has_imaginary_modes": false, "highest_frequency_cm-1": 3444, "optical_frequencies_at_gamma_cm-1": [43, 44, 45, 49, 56, 64, 70, 72, 73, 74, 75, 77, 83, 83, 85, 115, 131, 134, 147, 150, 150, 157, 158, 162, 163, 169, 173, 178, 180, 194, 195, 225, 227, 569, 585, 600, 601, 602, 604, 606, 606, 606, 628, 651, 655, 660, 668, 685, 702, 771, 773, 778, 779, 813, 813, 817, 843, 844, 872, 919, 940, 986, 986, 993, 994, 1116, 1117, 1170, 1171, 1203, 1220, 1221, 1229, 1231, 1232, 1234, 1243, 1473, 1492, 1494, 1509, 1513, 1518, 1525, 1532, 1694, 1694, 1739, 1739, 3225, 3229, 3252, 3269, 3353, 3353, 3354, 3354, 3432, 3432, 3433, 3434, 3441, 3442, 3444, 3444], "frequencies_at_zone_boundary_cm-1": {"q = (1/2, 0, 1/2)": [27, 27, 35, 35, 43, 43, 62, 62, 66, 66, 76, 76, 79, 79, 88, 88, 90, 90, 121, 121, 137, 137, 158, 158, 162, 162, 167, 167, 168, 168, 175, 175, 194, 194, 226, 226, 578, 578, 601, 601, 604, 604, 608, 608, 611, 611, 666, 666, 669, 669, 681, 681, 775, 775, 779, 779, 825, 825, 825, 825, 860, 860, 929, 929, 986, 986, 994, 994, 1116, 1116, 1172, 1172, 1223, 1223, 1223, 1223, 1232, 1232, 1236, 1236, 1496, 1496, 1501, 1501, 1515, 1515, 1522, 1522, 1699, 1699, 1740, 1740, 3227, 3227, 3264, 3264, 3354, 3354, 3354, 3354, 3433, 3433, 3433, 3433, 3443, 3443, 3443, 3443], "q = (0, 0, 1/2)": [32, 32, 34, 34, 49, 49, 56, 56, 62, 62, 70, 70, 74, 74, 85, 85, 88, 88, 127, 127, 135, 135, 153, 153, 157, 157, 161, 161, 176, 176, 185, 185, 195, 195, 225, 225, 589, 589, 598, 598, 600, 600, 604, 604, 614, 614, 656, 656, 670, 670, 695, 695, 772, 772, 780, 780, 815, 815, 832, 832, 856, 856, 931, 931, 986, 986, 994, 994, 1116, 1116, 1172, 1172, 1218, 1218, 1227, 1227, 1228, 1228, 1240, 1240, 1489, 1489, 1494, 1494, 1520, 1520, 1529, 1529, 1699, 1699, 1740, 1740, 3227, 3227, 3267, 3267, 3353, 3353, 3354, 3354, 3432, 3432, 3433, 3433, 3442, 3442, 3444, 3444], "q = (1/2, 0, 0)": [36, 36, 37, 37, 56, 56, 60, 60, 65, 65, 70, 70, 74, 74, 88, 88, 90, 90, 118, 118, 138, 138, 150, 150, 160, 160, 167, 167, 176, 176, 178, 178, 195, 195, 224, 224, 583, 583, 598, 598, 601, 601, 604, 604, 619, 619, 667, 667, 670, 670, 684, 684, 771, 771, 781, 781, 821, 821, 832, 832, 859, 859, 929, 929, 986, 986, 994, 994, 1116, 1116, 1171, 1171, 1214, 1214, 1230, 1230, 1231, 1231, 1238, 1238, 1493, 1493, 1501, 1501, 1513, 1513, 1524, 1524, 1697, 1697, 1740, 1740, 3227, 3227, 3264, 3264, 3353, 3353, 3354, 3354, 3432, 3432, 3433, 3433, 3443, 3443, 3443, 3443], "q = (0, 1/2, 0)": [36, 36, 38, 38, 56, 56, 58, 58, 65, 65, 65, 65, 69, 69, 80, 80, 115, 115, 123, 123, 139, 139, 152, 152, 158, 158, 163, 163, 165, 165, 170, 170, 224, 224, 227, 227, 594, 594, 595, 595, 602, 602, 604, 604, 612, 612, 638, 638, 663, 663, 692, 692, 773, 773, 774, 774, 810, 810, 828, 828, 889, 889, 913, 913, 989, 989, 990, 990, 1142, 1142, 1153, 1153, 1210, 1210, 1223, 1223, 1229, 1229, 1243, 1243, 1489, 1489, 1490, 1490, 1531, 1531, 1559, 1559, 1712, 1712, 1712, 1712, 3234, 3234, 3240, 3240, 3362, 3362, 3378, 3378, 3432, 3432, 3433, 3433, 3441, 3441, 3444, 3444], "q = (1/2, 1/2, 1/2)": [36, 36, 36, 36, 61, 61, 61, 61, 72, 72, 72, 72, 81, 81, 81, 81, 116, 116, 116, 116, 145, 145, 145, 145, 160, 160, 160, 160, 171, 171, 171, 171, 225, 225, 225, 225, 597, 597, 597, 597, 602, 602, 602, 602, 626, 626, 626, 626, 679, 679, 679, 679, 776, 776, 776, 776, 819, 819, 819, 819, 901, 901, 901, 901, 990, 990, 990, 990, 1144, 1144, 1144, 1144, 1217, 1217, 1217, 1217, 1237, 1237, 1237, 1237, 1493, 1493, 1493, 1493, 1538, 1538, 1538, 1538, 1713, 1713, 1713, 1713, 3236, 3236, 3236, 3236, 3366, 3366, 3366, 3366, 3433, 3433, 3433, 3433, 3443, 3443, 3443, 3443], "q = (0, 1/2, 1/2)": [37, 37, 45, 45, 54, 54, 54, 54, 60, 60, 65, 65, 78, 78, 82, 82, 110, 110, 124, 124, 142, 142, 148, 148, 162, 162, 162, 162, 167, 167, 174, 174, 218, 218, 235, 235, 593, 593, 594, 594, 604, 604, 607, 607, 616, 616, 634, 634, 667, 667, 693, 693, 775, 775, 776, 776, 806, 806, 829, 829, 889, 889, 914, 914, 990, 990, 990, 990, 1144, 1144, 1148, 1148, 1213, 1213, 1220, 1220, 1229, 1229, 1246, 1246, 1480, 1480, 1507, 1507, 1516, 1516, 1561, 1561, 1710, 1710, 1715, 1715, 3234, 3234, 3240, 3240, 3362, 3362, 3373, 3373, 3432, 3432, 3433, 3433, 3441, 3441, 3444, 3444], "q = (1/2, 1/2, 0)": [49, 49, 49, 49, 56, 56, 56, 56, 67, 67, 67, 67, 79, 79, 79, 79, 118, 118, 118, 118, 152, 152, 152, 152, 158, 158, 158, 158, 165, 165, 165, 165, 226, 226, 226, 226, 593, 593, 593, 593, 605, 605, 605, 605, 626, 626, 626, 626, 678, 678, 678, 678, 776, 776, 776, 776, 819, 819, 819, 819, 902, 902, 902, 902, 990, 990, 990, 990, 1145, 1145, 1145, 1145, 1216, 1216, 1216, 1216, 1238, 1238, 1238, 1238, 1493, 1493, 1493, 1493, 1538, 1538, 1538, 1538, 1712, 1712, 1712, 1712, 3236, 3236, 3236, 3236, 3366, 3366, 3366, 3366, 3433, 3433, 3433, 3433, 3443, 3443, 3443, 3443]}, "dispersion_cm-1": {"(ζ, 0, 0)": {"ζ = 0": [0, 0, 0, 43, 44, 49, 56, 64, 70, 70, 73, 74, 75, 77, 82, 83, 83, "…", 3434, 3441, 3443, 3444, 3444], "ζ = 1/4*": [19, 21, 39, 44, 51, 53, 58, 59, 60, 68, 70, 72, 72, 76, 80, "…", 3433, 3442, 3443, 3443, 3444], "ζ = 1/2": [36, 36, 37, 37, 56, 56, 60, 60, 65, 65, 70, 70, 74, 74, 88, 88, 90, 90, 118, 118, 138, 138, 150, 150, 160, 160, 167, 167, 176, 176, "…", 3354, 3354, 3432, 3432, 3433, 3433, 3443, 3443, 3443, 3443]}, "(0, ζ, 0)": {"ζ = 0": [0, 0, 0, 43, 44, 45, 49, 56, 64, 70, 72, 73, 74, 75, 77, 83, 83, "…", 3434, 3441, 3441, 3444, 3444], "ζ = 1/4*": [18, 21, 46, 46, 47, 48, 48, 56, 63, 68, 70, 70, 71, 71, 79, "…", 3434, 3441, 3441, 3443, 3444], "ζ = 1/2": [36, 36, 38, 38, 56, 56, 58, 58, 65, 65, 65, 65, 69, 69, 80, 80, 115, 115, 123, 123, 139, 139, 152, 152, 158, 158, 163, 163, 165, 165, "…", 3378, 3378, 3432, 3432, 3433, 3433, 3441, 3441, 3444, 3444]}, "(0, 0, ζ)": {"ζ = 0": [0, 0, 0, 44, 45, 49, 56, 61, 64, 70, 72, 74, 75, 77, 83, 83, 85, "…", 3434, 3441, 3441, 3444, 3444], "ζ = 1/4*": [18, 18, 38, 42, 43, 44, 56, 57, 64, 65, 69, 72, 72, 79, 82, "…", 3434, 3441, 3442, 3444, 3444], "ζ = 1/2": [32, 32, 34, 34, 49, 49, 56, 56, 62, 62, 70, 70, 74, 74, 85, 85, 87, 87, 127, 127, 135, 135, 153, 153, 157, 157, 161, 161, 176, 176, "…", 3354, 3354, 3432, 3432, 3433, 3433, 3442, 3442, 3444, 3444]}}, "density_of_states": {"bin_width_cm-1": 200, "percent_of_modes": [30, 3, 3, 15, 11, 4, 7, 7, 4, 0, 0, 0, 0, 0, 0, 0, 7, 7]}, "mean_frequency_cm-1": 1069, "mean_frequency_by_element_cm-1": {"Cs": 65, "C": 952, "N": 574, "H": 1720}, "debye_temperature_of_the_mean_frequency_K": 2050, "widest_gap_cm-1": 1485, "branch_groups": [{"branches": 32, "range_cm-1": [0, 185], "kinetic_energy_percent": {"N": 51, "Cs": 37}}, {"branches": 4, "range_cm-1": [194, 240], "kinetic_energy_percent": {"N": 86, "H": 12}}, {"branches": 16, "range_cm-1": [569, 702], "kinetic_energy_percent": {"H": 57, "N": 37}}, {"branches": 4, "range_cm-1": [770, 781], "kinetic_energy_percent": {"C": 59, "H": 26, "N": 15}}, {"branches": 8, "range_cm-1": [806, 940], "kinetic_energy_percent": {"H": 88}}, {"branches": 4, "range_cm-1": [986, 994], "kinetic_energy_percent": {"N": 86, "H": 13}}, {"branches": 4, "range_cm-1": [1116, 1172], "kinetic_energy_percent": {"H": 76, "N": 22}}, {"branches": 8, "range_cm-1": [1203, 1247], "kinetic_energy_percent": {"H": 65, "N": 24, "C": 10}}, {"branches": 8, "range_cm-1": [1473, 1577], "kinetic_energy_percent": {"C": 56, "H": 26, "N": 18}}, {"branches": 4, "range_cm-1": [1694, 1740], "kinetic_energy_percent": {"H": 85, "N": 13}}, {"branches": 4, "range_cm-1": [3225, 3278], "kinetic_energy_percent": {"H": 96}}, {"branches": 4, "range_cm-1": [3353, 3388], "kinetic_energy_percent": {"H": 89, "N": 11}}, {"branches": 4, "range_cm-1": [3432, 3434], "kinetic_energy_percent": {"H": 93}}, {"branches": 4, "range_cm-1": [3441, 3444], "kinetic_energy_percent": {"H": 94}}], "zero_point_energy_meV_per_atom": 198.8, "vibrational_free_energy_meV_per_atom": {"50 K": 198, "100 K": 196, "200 K": 186, "298 K": 172, "600 K": 108, "1000 K": -18}, "vibrational_entropy_J_per_K_mol_atoms": {"50 K": 2.7, "100 K": 6.4, "200 K": 11.6, "298 K": 15.7, "600 K": 25.3, "1000 K": 34.6}, "isochoric_heat_capacity_J_per_K_mol_atoms": {"50 K": 4.0, "100 K": 6.5, "200 K": 8.9, "298 K": 11.3, "600 K": 16.4, "1000 K": 19.7}, "isochoric_specific_heat_at_298_K_J_per_g_K": 0.531, "mean_on_site_force_constant_N_per_m": {"Cs": 41, "C": 843, "N": 641, "H": 255}, "rms_displacement_along_one_axis_at_298_K_Å": {"Cs": 0.148, "C": 0.136, "N": 0.194, "H": 0.2}, "rms_displacement_along_one_axis_at_0_K_Å": {"Cs": 0.048, "C": 0.062, "N": 0.082, "H": 0.135}, "rms_displacement_by_axis_at_298_K_Å": {"Cs": {"a": 0.155, "b": 0.135, "c": 0.153}, "C": {"a": 0.147, "b": 0.119, "c": 0.141}, "N": {"a": 0.229, "b": 0.124, "c": 0.213}, "H": {"a": 0.215, "b": 0.167, "c": 0.214}}}, "ground_state": {"method": "r²SCAN+rVV10", "program": "dft", "energy_above_hull_meV_per_atom": 0, "magnetic_order": "none"}, "notes_on_the_results": {"notes": ["The optical frequencies at Γ are without the shift of the longitudinal modes, which takes none above the highest.", "The zone's boundary is listed only where a wave doubles the cell. The softest mode there has 50% of its kinetic energy on Cs and 44% on N. N moves furthest."]}, "run_times": {"this_property": ["r²SCAN+rVV10 single point (36 atoms, 32 k-points): 13 s on 4 vCPUs (AMD EPYC).", "r²SCAN+rVV10 single point, 131 runs: from 7 s (36 atoms, 32 k-points) to 20 s (72 atoms, 16 k-points) on 16 vCPUs (AMD EPYC), summing to 29 min.", "r²SCAN DFPT permittivity and Born charges with their ground state (36 atoms, 36 k-points, further k-points of its own for the field's response): 15 s on 16 vCPUs (AMD EPYC).", "phonopy, phonon spectrum and thermal properties from given force constants (36 atoms): 7 s on 4 vCPUs (AMD EPYC).", "phonopy, phonon density of states from given force constants (36 atoms): 4 s on 4 vCPUs (AMD EPYC).", "phonopy, phonon dispersion from given force constants (36 atoms): 2 s on 4 vCPUs (AMD EPYC).", "Together these used 7.9 vCPU-hours."]}}